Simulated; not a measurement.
{"formula": "GdMnO3", "space_group": "Pnma", "property": "sound speeds, the Debye temperature, and rough estimates of the thermal conductivity", "method": {"name": "Christoffel's equation for sound, starting from the crystal as relaxed in BEEF-vdW", "program": "VASP 6.6.1", "in_general": "The elastic constants, from strained cells in the ground state's own method, give the speeds and the Debye temperature. Cahill's model gives the conductivity of a glass, and Slack's formula a rough one for the crystal, with no scattering calculated and the anharmonicity guessed from Poisson's ratio. In our test on 51 measured crystals, with r²SCAN's elastic constants, Slack's was typically off by a factor of 2.6, either way. The ground state's own program gives the stresses. Our own scripts fit the elastic constants to them, and apply the published formulas."}, "structure": {"cell": {"a": 5.968, "b": 7.503, "c": 5.411}, "sites": [["Gd", "4c", 0.081, 0.25, 0.4843], ["Mn", "4a", 0, 0, 0], ["O", "4c", 0.4645, 0.25, 0.6079], ["O", "8d", 0.1719, 0.5514, 0.7066]], "relaxed_in": "BEEF-vdW", "starting_structure": "a measured one from the Crystallography Open Database"}, "values": {"longitudinal_sound_speed_of_a_polycrystal_in_km/s": null, "shear_sound_speed_of_a_polycrystal_in_km/s": null, "Debye_mean_of_the_sound_speeds_in_km/s": null, "highest_sound_speed_in_any_direction_in_km/s": null, "lowest_sound_speed_in_any_direction_in_km/s": null, "acoustic_impedance_of_a_polycrystal_in_MRayl": null, "Debye_temperature_from_the_elastic_constants_in_K": null, "least_lattice_thermal_conductivity_at_300_K_by_Cahill's_model_in_W/(m_K)": null, "lattice_thermal_conductivity_at_300_K_by_Slack's_formula_in_W/(m_K)": null}, "notes_on_the_results": {"notes": ["Sound, from the elastic constants by VASP's BEEF-vdW: not settled, since a strained cell's calculation failed."]}, "run_times": {"this_calculation": ["The learned potential PET-OMat, finite-difference Hessian to precondition DFT's relaxation (20 atoms): 14 s on 4 vCPUs (AMD EPYC).", "VASP, BEEF-vdW relaxation in a fixed cell for the elastic constants, unfinished (20 atoms, 880 k-points, spin-polarised): 5.0 h on 32 vCPUs (AMD EPYC).", "Together these used 160 vCPU-hours."]}}